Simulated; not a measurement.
{"formula": "KPbCr2F9", "space_group": "Pnma", "property": "a calculation that gave no result", "of": {"calculation": "magnetocrystalline anisotropy", "settings": {"functional": "r2SCAN", "self-consistent": false}}, "method": {"name": "magnetocrystalline anisotropy, for the crystal as relaxed in r²SCAN+U (U = 1 eV on Cr)", "program": "dft"}, "notes": ["The remaining notes are on the crystal's structure and ground state.", "In our tests on five chlorides and bromides, the gap in r²SCAN with a U was up to 1.5 eV too narrow. We have tested no fluoride, whose gap may be several eV too narrow.", "r²SCAN+U can choose the wrong magnetic order, or give one to a crystal that really has none."], "structure": {"cell": {"a": 9.811, "b": 5.403, "c": 13.956}, "sites": [["K", "4c", 0.2324, 0.25, 0.2026], ["Pb", "4c", 0.4449, 0.25, 0.8902], ["Cr", "4c", 0.0667, 0.25, 0.843], ["Cr", "4c", 0.268, 0.25, 0.4934], ["F", "4c", 0.1486, 0.25, 0.3881], ["F", "4c", 0.2437, 0.25, 0.7899], ["F", "4c", 0.3833, 0.25, 0.606], ["F", "8d", 0.0148, 0.0121, 0.751], ["F", "8d", 0.1207, 0.0018, 0.935], ["F", "8d", 0.1548, 0.0083, 0.5517]], "relaxed_in": "r²SCAN+U (U = 1 eV on Cr)", "starting_structure": "a measured one from the Crystallography Open Database"}, "ground_state": {"method": "r²SCAN+U", "program": "dft", "energy_above_hull_meV_per_atom": 0, "magnetic_order": "ferrimagnetic"}, "notes_on_the_results": {"notes": ["The anisotropy is not settled, since the spins' response to spin–orbit coupling comes out unstable. An unstable response may be the method's fault, or the calculated collinear order may be no minimum.", "The remaining notes are on the crystal's structure and ground state.", "Its opposed Cr moments are equal, as in an antiferromagnet, and it counts as ferrimagnetic only because no symmetry relates their sites."]}, "run_times": {"this_calculation": ["r²SCAN single point with force-theorem magnetic anisotropy, stopped by an error, 3 runs (52 atoms, 20 k-points, spin-polarised): 2.0 to 4.9 min each on 16 vCPUs, summing to 11 min."]}}